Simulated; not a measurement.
{"formula": "Ba3MgTa2O9", "space_group": "P-3m1", "property": "the gap in a hybrid whose exact exchange follows the crystal's screening at every distance", "method": {"name": "a range-separated dielectric-dependent hybrid, starting from the crystal as relaxed in r²SCAN", "program": "dft", "run_in": "DD-RSH-CAM with spin–orbit coupling", "in_general": "DD-RSH-CAM (Chen et al., 2018, Phys. Rev. Materials 2, 073803) has full exact exchange at short range, and at long range a share 1/ε∞, by r²SCAN. Elements beyond Ni bring spin–orbit coupling, except beside some lanthanides. Zero-point motion is omitted. On 37 semiconductors without O or Cu, at measured cells, its mean error was 0.16 eV, and plain HSE06's 0.22. Many oxides' gaps are 0.5 to 1 eV too wide. The DFT code gives the permittivity, the screening and the levels. Our own scripts fit the range, and find the band edges, taking levels between the k-mesh's points from a like hybrid of shorter range.", "caveats": ["Where a band edge is made of d levels whose shell isn't full, DD-RSH-CAM's gap can be far too wide: by 1 to 3 eV in the monoxides from MnO to NiO (Liu et al., 2020, J. Phys.: Condens. Matter 32, 015502). In our tests it is 0.7 eV too wide in TiO₂, whose shell is empty, and in LiCoO₂, whose cobalt has no moment, it is 6.5 eV where HSE06 gives 4.2."]}, "notes": ["The DFT code calculated the crystal as relaxed in r²SCAN, with no atom moved, and made its orbitals self-consistent in the dielectric-dependent hybrid DD-RSH-CAM. Here its share of exact exchange falls from 100% at short range to 23.5% at long range, and the rest is PBE's. The share is half way down when two electrons are 0.34 Å apart.", "Where a band edge is made of d levels whose shell isn't full, DD-RSH-CAM's gap can be far too wide: by 1 to 3 eV in the monoxides from MnO to NiO (Liu et al., 2020, J. Phys.: Condens. Matter 32, 015502). In our tests it is 0.7 eV too wide in TiO₂, whose shell is empty, and in LiCoO₂, whose cobalt has no moment, it is 6.5 eV where HSE06 gives 4.2."], "structure": {"cell": {"a": 5.781, "c": 7.102}, "sites": [["Ba", "1a", 0, 0, 0], ["Ba", "2d", "1/3", "2/3", 0.3363], ["Mg", "1b", 0, 0, 0.5], ["Ta", "2d", "1/3", "2/3", 0.823], ["O", "3e", 0.5, 0, 0], ["O", "6i", 0.1719, 0.8281, 0.6752]], "relaxed_in": "r²SCAN", "starting_structure": "a measured one from the Crystallography Open Database"}, "values": {"band_gap_by_DD-RSH-CAM_in_eV": 6.04, "excess_of_the_least_direct_gap_over_the_band_gap_by_DD-RSH-CAM_in_eV": 0.14, "electronic_permittivity_by_r²SCAN": 4.25, "inverse_range_of_the_screening_in_Å⁻¹": 1.42}, "notes_on_the_results": {"notes": ["The share at long range is the inverse of the electronic permittivity, which by perturbation theory in r²SCAN is 4.25, the mean of the principal values 4.19, 4.29 and 4.29.", "The inverse range, μ = 1.42 Å⁻¹, is fitted to the screening, as calculated at 842 wavevectors in the random-phase approximation on r²SCAN's bands.", "Band gap in DD-RSH-CAM, with spin–orbit coupling: 6.04 eV, indirect, from A to Γ. The least direct gap is 6.18 eV, at Γ. Without the coupling the band gap is 6.10 eV."]}, "run_times": {"this_calculation": ["r²SCAN DFPT permittivity and Born charges with their ground state (15 atoms, 4×4×4 k-mesh, 4×4×4 k-mesh for the field's response in a reduced basis): 48 s on 16 vCPUs (AMD EPYC).", "RPA@r²SCAN dielectric matrix at one q-point with its ground state (15 atoms, 9 k-points, 857 empty bands, 150 eV screening cutoff): 11 s on 16 vCPUs (AMD EPYC).", "DD-RSH-CAM single point (15 atoms, 36 k-points): 16 s on 16 vCPUs (AMD EPYC).", "DD-RSH-CAM's screened stand-in single point with band energies (15 atoms, 36 k-points, bands at 2 k-points): 26 s on 16 vCPUs (AMD EPYC).", "r²SCAN+SOC single point with band energies (15 atoms, 36 k-points, with a search for the band edges over many further k-points): 89 s on 16 vCPUs (AMD EPYC).", "DD-RSH-CAM+SOC single point (15 atoms, 36 k-points): 4.7 min on 16 vCPUs (AMD EPYC).", "DD-RSH-CAM's screened stand-in+SOC single point with band energies (15 atoms, 36 k-points, bands at 1 k-point): 2.0 min on 16 vCPUs (AMD EPYC).", "Together these used 2.6 vCPU-hours."]}}